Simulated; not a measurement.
{"film": "amorphous In–Zn oxide (In:Zn = 5:1)", "defect": "an oxygen vacancy", "method": "Plane-wave PAW DFT in VASP 6.6.1, with the potentials In_d, Ga_d_GW, Zn, O and H, at 450 eV, in a periodic amorphous cell of about 72 metal atoms, made self-consistent at the one k-point (¼, ¼, ¼). Each run begins with a rough one in PBEsol, which in a charged cell gives a BRMIX warning, as it starts from neutral atoms. Every run is a single point at a structure that r²SCAN relaxed in our DFT code, in a cell that a learned potential had quenched. A defect's structure is a minimum from a search about one site. It needn't be the lowest there, nor its charge the stable one. The cell has one defect for about 100 O, and a uniform background cancels any charge. Its O are matched to the perfect film's by the least movement, which also names any vacant site, and a distance from the defect is from the nearest of that site and its H. r²SCAN and LAK are meta-GGAs, and HSE06 is a screened hybrid. A hyperfine coupling, as ESR or ENDOR sees it, is between the cell's one unpaired electron and a nucleus, with the atoms at rest, scalar relativity and no spin–orbit coupling. It has an isotropic (Fermi contact) part and a dipolar one, and its principal values include both. The core's polarisation is included for O, and left out for the metals. The nuclear g-factors are 5.586 for ¹H, −0.758 for ¹⁷O, 1.231 for ¹¹⁵In, 1.344 for ⁶⁹Ga and 0.350 for ⁶⁷Zn, from PySCF's table. An atom's spin is that within its own sphere, so the atoms' spins add up to less than one, and H's small sphere holds only about 37% of a neutral H atom's. The spread is the share of the atoms over which the spin lies, by the participation ratio of their spins' sizes. The pattern's standard deviation is that in field of all the ESR lines together, resolved splittings included, from the couplings of all the cell's In, Ga and H, taken as those isotopes, over all directions, at a g of 2 and in a much greater field. It isn't one line's width, and where one nucleus gives most of it, ESR may see separate lines. In, Ga and Zn count as bonded to O within 2.65, 2.35 and 2.5 Å, and to H within 2.45, 2.2 and 2.25, and H to O within 1.3.", "film's_making": "The film is modelled by 7 cubic, periodic and stoichiometric cells of 174 atoms, with no surface and no hydrogen of their own. A learned potential cooled each from a melt, at 30 K/ps from 1,900 to 700 K, at no pressure. Most compositions were cooled more slowly, but those like this one then tend to crystallise. 1 more of this film's cells was dropped for beginning to crystallise. r²SCAN relaxed the cells to zero pressure, though a cube keeps a shear stress of about 1 GPa, and aged them: it put a vacancy (neutral, and +2) or a proton at each O, or a hydride beside each metal atom, relaxed, undid that and relaxed again, and kept any form that was over 0.04 eV lower with no O–O or metal–metal bond. A wider search can still find lower ones. A sputtered or ALD film isn't made so, and its structure may differ.", "known_errors": "Such a form is almost never the stable one, and many sites have none. Of about 2,100, 99% lay over the mean of the two neighbouring charges in HSE06, and a neutral H atom by 1.7 to 3.2 eV. In eight small radicals in r²SCAN, each element's largest principal values were on average within 3% of those of PySCF with all electrons. In another, whose spin lies in a p orbital of O, r²SCAN's isotropic part there was 50% too large, and HSE06's 4%. At a Zn with spin in its d shell, the core's term that is left out can exceed the isotropic coupling. In six defects' cells in r²SCAN, four k-points moved the largest isotropic coupling by at most 3%, though in three the gap closed, so a larger cell, which wasn't tried, might not hold the electron so. LAK's and HSE06's values are at r²SCAN's structure, and would differ at their own. No second code has repeated a film.", "lab_check": "Against the largest principal values at ten nuclei, of interstitial Zn in ZnSe, H in CaF₂, muonium in MgO and the radicals ZnH, GaO and InO, HSE06's median miss was 5%, with eight within 30%, which passes our bars of 15% and three quarters. r²SCAN's was 5%, and LAK's 6%. But the only Ga and In among them, in GaO and InO, were 46 and 68% too small in HSE06, 30 and 44% in r²SCAN, and 10 and 12% in LAK. We found no measured coupling of a vacancy, or in a film.", "series": "Hyperfine couplings: oxygen vacancies in amorphous In–Zn oxide (In:Zn = 5:1)", "cell": {"name": "cell 2, site 136", "atoms_with_no_defect": "In60 Zn12 O102", "side_Å": 13.31, "film's_density_g/cm³": 6.63}, "charge": "+1", "metals_about_the_vacant_site_in_the_perfect_film": "In4", "atoms_within_4_Å_of_the_defect_or_described_below,_by_their_numbers_in_this_cell,_xyz_in_Å": "the vacant site: 0.00 0.00 0.00; In 49: -1.32 0.42 1.36; In 6: -1.07 0.20 -1.85; In 50: 1.10 -1.79 -1.25; O 101: -1.06 -1.86 -1.42; O 107: 2.54 -0.74 -0.20; O 116: 0.94 -0.12 -2.65; O 172: -1.38 2.51 0.58; In 59: 2.63 1.01 0.86; O 138: -1.52 -1.62 2.07; O 110: 1.76 2.47 -1.01; O 79: 1.15 -3.08 0.55; O 103: -0.73 2.25 -2.43; O 167: 2.37 -0.36 2.55; O 128: -3.01 1.07 -1.47; O 163: 1.65 2.55 1.83; O 72: -3.45 0.20 1.06; O 165: -0.91 0.74 3.45; In 18: -0.01 3.60 -0.73; Zn 68: 1.21 2.03 -2.98; In 35: 2.58 -2.29 1.81; In 29: -1.78 3.93 2.20", "about_this_form": ["In r²SCAN this form's highest filled level lies over the conduction edge or within 0.6 eV of it, so in a larger cell the band may take its electrons."], "electrons": "one more than O²⁻, OH⁻, H⁻ and H₂ need", "spin's_spread": {"r²SCAN": 0.062, "LAK": 0.053, "HSE06": 0.046}, "atom_with_the_most_spin_in_its_sphere": {"r²SCAN": "In 49", "LAK": "In 49", "HSE06": "In 49"}, "nuclei,_which_are_any_H_and_the_atoms_with_the_most_spin_or_contact_density": [{"nucleus": "¹¹⁵In of atom 49", "neighbours": "O at 2.15, 2.16, 2.17 and 2.23 Å; nearest metal Zn at 2.95 Å", "from_the_defect_Å": 1.94, "in_the_perfect_film": "O at 2.07, 2.10, 2.12, 2.19 and 2.27 Å; nearest metal Zn at 2.94 Å", "moved_from_there_Å": 0.11, "spin_in_s,_p_and_d": {"r²SCAN": "0.096 0.059 0.006", "LAK": "0.107 0.069 0.003", "HSE06": "0.117 0.060 0.008"}, "isotropic_coupling_MHz": {"r²SCAN": 2981, "LAK": 3120, "HSE06": 3314}, "principal_values_MHz": {"r²SCAN": [2918, 2921, 3104], "LAK": [3045, 3053, 3262], "HSE06": [3243, 3248, 3450]}}, {"nucleus": "¹⁷O of atom 172", "neighbours_(and_how_many_O_each_metal_has)": "In at 2.19 Å (5 O), In at 2.19 Å (6 O), In at 2.23 Å (4 O), In at 2.38 Å (6 O)", "from_the_defect_Å": 2.92, "in_the_perfect_film": "In at 2.17 Å (6 O), In at 2.20 Å (5 O), In at 2.27 Å (5 O), In at 2.31 Å (6 O)", "moved_from_there_Å": 0.04, "spin_in_s,_p_and_d": {"r²SCAN": "0.009 0.060 0.000", "LAK": "0.009 0.066 0.000", "HSE06": "0.010 0.061 0.000"}, "isotropic_coupling_MHz": {"r²SCAN": -80, "LAK": -83, "HSE06": -88}, "principal_values_MHz": {"r²SCAN": [-68, -69, -102], "LAK": [-71, -72, -106], "HSE06": [-76, -76, -112]}}, {"nucleus": "¹⁷O of atom 138", "neighbours_(and_how_many_O_each_metal_has)": "Zn at 1.94 Å (4 O), Zn at 2.14 Å (5 O), In at 2.16 Å (6 O), In at 2.17 Å (4 O)", "from_the_defect_Å": 3.04, "in_the_perfect_film": "Zn at 1.95 Å (4 O), Zn at 2.08 Å (5 O), In at 2.17 Å (6 O), In at 2.19 Å (5 O)", "moved_from_there_Å": 0.13, "spin_in_s,_p_and_d": {"r²SCAN": "0.005 0.051 0.000", "LAK": "0.005 0.058 0.000", "HSE06": "0.006 0.053 0.000"}, "isotropic_coupling_MHz": {"r²SCAN": -44.1, "LAK": -47.2, "HSE06": -46.7}, "principal_values_MHz": {"r²SCAN": [-34.2, -34.4, -63.9], "LAK": [-36.8, -36.9, -67.8], "HSE06": [-36.2, -36.4, -67.5]}}, {"nucleus": "¹¹⁵In of atom 6", "neighbours": "O at 2.10, 2.15, 2.16, 2.16 and 2.19 Å; nearest metal In at 2.93 Å", "from_the_defect_Å": 2.15, "in_the_perfect_film": "O at 2.13, 2.17, 2.18, 2.18, 2.19 and 2.20 Å; nearest metal In at 2.89 Å", "moved_from_there_Å": 0.07, "spin_in_s,_p_and_d": {"r²SCAN": "0.016 0.017 0.009", "LAK": "0.016 0.019 0.009", "HSE06": "0.020 0.019 0.009"}, "isotropic_coupling_MHz": {"r²SCAN": 477, "LAK": 438, "HSE06": 536}, "principal_values_MHz": {"r²SCAN": [451, 455, 525], "LAK": [408, 411, 494], "HSE06": [507, 510, 591]}}, {"nucleus": "¹¹⁵In of atom 29", "neighbours": "O at 2.14, 2.19, 2.19, 2.19, 2.25 and 2.27 Å; nearest metal In at 3.21 Å", "from_the_defect_Å": 4.84, "in_the_perfect_film": "O at 2.15, 2.17, 2.18, 2.19, 2.27 and 2.27 Å; nearest metal In at 3.22 Å", "moved_from_there_Å": 0.01, "spin_in_s,_p_and_d": {"r²SCAN": "0.003 0.001 0.000", "LAK": "0.003 0.001 0.000", "HSE06": "0.003 0.001 0.000"}, "isotropic_coupling_MHz": {"r²SCAN": 101, "LAK": 82, "HSE06": 93}, "principal_values_MHz": {"r²SCAN": [99, 99, 104], "LAK": [80, 80, 86], "HSE06": [91, 91, 97]}}, {"nucleus": "¹¹⁵In of atom 18", "neighbours": "O at 2.10, 2.12, 2.19, 2.19 and 2.29 Å; nearest metal Zn at 3.01 Å", "from_the_defect_Å": 3.67, "in_the_perfect_film": "O at 2.09, 2.14, 2.19, 2.20 and 2.26 Å; nearest metal Zn at 3.04 Å", "moved_from_there_Å": 0.03, "spin_in_s,_p_and_d": {"r²SCAN": "0.002 0.000 0.000", "LAK": "0.002 -0.001 0.000", "HSE06": "0.002 0.000 0.000"}, "isotropic_coupling_MHz": {"r²SCAN": 72.0, "LAK": 44.4, "HSE06": 66.3}, "principal_values_MHz": {"r²SCAN": [71.3, 71.5, 73.2], "LAK": [43.6, 44.0, 45.7], "HSE06": [65.5, 65.5, 67.8]}}], "ESR_pattern's_standard_deviation_mT": {"whole": {"r²SCAN": 310.8, "LAK": 323.9, "HSE06": 345.2}, "without_the_nucleus_that_adds_most": {"r²SCAN": 54.3, "LAK": 48.0, "HSE06": 58.4}}, "run_times": ["r²SCAN single point with spin, and hyperfine couplings, in VASP (173 atoms): 2,452 s on 16 vCPUs (AMD EPYC).", "LAK single point with spin, and hyperfine couplings, in VASP (173 atoms): 1,899 s on 16 vCPUs (Intel Xeon).", "HSE06 single point with spin, and hyperfine couplings, in VASP (173 atoms): 3,470 s on 32 vCPUs (AMD EPYC)."]}